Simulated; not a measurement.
{"formula": "YB6", "space_group": "Pm-3m", "property": "the elastic constants, and the bulk, shear and Young's moduli, in HSE06+D3", "method": {"name": "small strains in HSE06, starting from the crystal as relaxed in HSE06+D3", "program": "dft", "run_in": "HSE06+D3", "as_run": ["The DFT code strained the relaxed crystal in HSE06+D3. Its stresses are corrected for a coarse k-mesh by runs of r²SCAN+rVV10. r²SCAN has next to no gap there, so that correction is rough."], "in_general": "The crystal is relaxed in HSE06, with D3 dispersion if its ground state is in HSE06+D3 or has layers, chains or molecules, and strained slightly along each independent direction, in its magnetic order. Each cell's atoms are relaxed on a coarse k-mesh, and r²SCAN's change of stress on a fine one corrects for that, except in magnetic, correlated or nearly gapless insulators. The moduli are Hill's means at 0 K. The DFT code relaxes the crystal and each strained cell's atoms, and gives the stresses. Our own scripts combine them and fit the constants."}, "caution": "Some of these results are doubtful; see the notes after them.", "values": {"bulk_modulus_in_HSE06+D3_in_GPa": 188, "shear_modulus_in_HSE06+D3_in_GPa": 86, "Young's_modulus_in_HSE06+D3_in_GPa": 225}, "structure": {"cell": {"a": 4.047}, "sites": [["Y", "1a", 0, 0, 0], ["B", "6f", 0.1991, 0.5, 0.5]], "relaxed_in": "HSE06+D3", "starting_structure": "a calculated one from the Materials Project"}, "notes_on_the_results": {"notes": ["The DFT code strained the relaxed crystal in HSE06+D3. Its stresses are corrected for a coarse k-mesh by runs of r²SCAN+rVV10. r²SCAN has next to no gap there, so that correction is rough.", "Elastic constants in GPa (atoms relaxed under strains of about 2%): C₁₁ = 509, C₁₂ = 27.8, C₄₄ = 36.2.", "A polycrystal, by Hill's mean: bulk modulus 188 GPa, shear modulus 86.3 GPa, Young's modulus 225 GPa, Poisson's ratio 0.30. The crystal is so anisotropic that the mean is only a rough guide, since Reuss's and Voigt's bounds put the shear modulus between 54.8 and 118 GPa.", "With 500 k-points on the coarse mesh in place of 256, the bulk and shear moduli are 188 and 87.0 GPa, and single strains' stiffnesses move by up to 2%.", "Held at the hybrid's lattice and not its own, and with its atoms relaxed, r²SCAN+rVV10 gives a bulk modulus of 200 GPa and a shear modulus of 91.4 GPa."], "on_the_method": {"caveats": ["With 500 k-points on the coarse mesh in place of 256, the bulk and shear moduli are 188 and 87.0 GPa, and single strains' stiffnesses move by up to 2%."]}}, "run_times": {"this_calculation": ["r²SCAN+rVV10 relaxation in a fixed cell for the elastic constants, 3 runs (7 atoms, 17×17×17 k-mesh): from 5 s (3 steps) to 41 s (5 steps) on 16 vCPUs, summing to 78 s.", "HSE06+D3 relaxation in a fixed cell for the elastic constants, 2 runs (7 atoms, 256 k-points, 3 steps): 33 s each on 16 vCPUs (AMD EPYC).", "r²SCAN+rVV10 single point for the elastic constants, 4 runs (7 atoms): from 5 s (500 k-points) to 9 s (256 k-points) on 4 vCPUs, summing to 28 s.", "r²SCAN+rVV10 single point for the elastic constants, 2 runs (7 atoms, 17×17×17 k-mesh): 5 s each on 16 vCPUs (AMD EPYC).", "HSE06+D3 single point for the elastic constants, 2 runs (7 atoms, 500 k-points): 29 to 56 s each on 16 vCPUs (AMD EPYC).", "Together these used 66 vCPU-minutes."]}}